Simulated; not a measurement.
{"formula": "RbHgInI2", "space_group": "C2/m", "property": "relaxed structure and formation energy", "method": {"name": "r²SCAN+rVV10", "program": "our DFT code"}, "notes": ["The values with spin–orbit coupling rest on a further run, with no atom moved. All the others leave it out. In our tests on six compounds, our DFT code and VASP differed by 0.01 eV per atom on average in the coupling's effect on the formation energy.", "The hull is built from a list of measured and predicted phases of these elements, in the same method. Most of those were relaxed by a learned potential and then loosely by DFT, which in a few left the potential's cell as it was.", "A label such as I1 counts that element's sites, in the structure's order.", "The formation energy is relative to bcc Rb, solid Hg, fcc In and solid I₂.", "Our list of phases has no other structure of this formula, so none was compared.", "The gap in r²SCAN+rVV10 is typically 20 to 30% too narrow, by our tests."], "structure": {"cell": {"a": 12.789, "b": 4.87, "c": 12.946, "beta": 91.81}, "sites": [["Rb", "4i", 0.1352, 0, 0.3658], ["Hg", "4i", 0.1241, 0, 0.9807], ["In", "4i", 0.3393, 0, 0.1574], ["I", "4i", 0.1465, 0, 0.6452], ["I", "4i", 0.4199, 0, 0.8352]], "relaxed_in": "r²SCAN+rVV10", "before_relaxation": {"source": "a calculated one from the Alexandria database", "space_group": "C2/m", "cell": {"a": 13.271, "b": 5.002, "c": 13.313, "beta": 91.84}, "sites": [["Rb", "4i", 0.1335, 0, 0.3654], ["Hg", "4i", 0.124, 0, 0.9803], ["In", "4i", 0.3503, 0, 0.1681], ["I", "4i", 0.1463, 0, 0.6418], ["I", "4i", 0.4158, 0, 0.8301]]}}, "values": {"formation_energy_eV_per_atom": -0.826, "energy_above_hull_meV_per_atom": 67, "cohesive_energy_eV_per_atom": 2.25, "band_gap_eV": 1.66, "gap_is_direct": false, "least_direct_gap_eV": 1.83, "density_g_per_cm3": 5.4, "volume_Å3_per_atom": 40.3, "magnetic_order": "none", "formation_energy_with_spin_orbit_eV_per_atom": -0.805, "band_gap_with_spin_orbit_eV": 1.56, "least_direct_gap_with_spin_orbit_eV": 1.74, "dimensions_of_bonding": 3, "is_polar": false, "nearest_neighbours_Å": {"Hg–In": 3.07, "In–I": 3.08, "Rb–I": 3.6}, "neighbours": {"Rb": "6 I at 3.60 to 3.71 Å and 1 In at 3.81 Å [distorted RbI₆ trigonal prism]", "Hg": "3 In (2 at 3.07 and 1 at 3.52 Å), 1 Hg at 3.23 Å and 2 I at 3.47 Å [2 more I at 4.00 Å]", "In": "3 Hg (2 at 3.07 and 1 at 3.52 Å), 3 I (1 at 3.08 and 2 at 3.53 Å) and 1 Rb at 3.81 Å [2 more I at 4.12 Å]", "I1": "2 In at 3.53 Å and 4 Rb (1 at 3.60, 1 at 3.61 and 2 at 3.71 Å)", "I2": "1 In at 3.08 Å, 2 Hg at 3.47 Å and 2 Rb at 3.62 Å"}, "lowest_mixture_of_other_formulas": [{"formula": "InI", "space_group": "Cmcm", "share_of_atoms": 0.4, "formation_energy_eV_per_atom": -0.522, "structure_is_from": "the Materials Project"}, {"formula": "RbI", "space_group": "Fm-3m", "share_of_atoms": 0.4, "formation_energy_eV_per_atom": -1.71, "structure_is_from": "the Materials Project"}, {"formula": "Hg", "share_of_atoms": 0.2}], "energy_above_that_mixture_meV_per_atom": 67}, "notes_on_the_results": {"notes": ["DFT reaches this structure both by itself and after a learned potential has taken the relaxation's first steps. No distortion of lower symmetry was looked for, except any that an order of spins or orbitals brings, so the crystal may be unstable against one.", "Through its 3 I, In shares corners with 2 In (In–I–In 87°). That count leaves out Rb and Hg.", "No moments survive from a start with parallel spins.", "The band gap is indirect, from the zone-boundary point k = (1, 0, −0.5) to a point near k = (0.46, 0.2, −0.34). The least direct gap lies at the zone-boundary point k = (1, 0, −0.5). Here k is in the reciprocal axes of the conventional cell."], "on_the_method": {"known_error": "On compounds with a large volume per atom in our tests, it missed measured formation enthalpies by 0.06 eV per atom and volumes by 1.7% on average. Its competing phases and elements may have used any of our builds. Put on one zero, their energies agreed within 0.13 meV per atom in nine of ten, but about one magnetic run in fifty ended in another state."}}, "run_times": {"relaxation_and_ground_state": ["The learned potential PET-MAD, first guess at the structure, which DFT may not use (10 atoms): 13 s on 4 vCPUs (AMD EPYC).", "Our DFT code, r²SCAN+rVV10 single point, 3 runs (10 atoms): from 12 s (16 k-points) to 32 s (24 k-points, spin-polarised) on 4 vCPUs (Intel Xeon), summing to 72 s.", "Our DFT code, r²SCAN+rVV10 relaxation, 2 runs (10 atoms): 7 s (108 k-points, 2 steps) and 34 s (24 k-points, 9 steps) on 16 vCPUs.", "Our DFT code, r²SCAN+rVV10 relaxation, 2 runs (10 atoms): 36 s (15 k-points, 7 steps) and 39 s (16 k-points, 6 steps) on 4 vCPUs (Intel Xeon).", "Our DFT code, r²SCAN+rVV10 single point with band energies (10 atoms, 24 k-points, bands at 62 k-points): 6 s on 16 vCPUs (AMD EPYC).", "Our DFT code, r²SCAN+rVV10 single point with band energies, 2 runs (10 atoms, 24 k-points): 24 s (bands at 15 k-points) and 32 s (bands at 26 k-points) on 4 vCPUs (Intel Xeon).", "Our DFT code, r²SCAN+rVV10+SOC single point with band energies (10 atoms, 16 k-points, bands at 10 k-points): 6 s on 16 vCPUs (AMD EPYC).", "Together these used 29 vCPU-minutes."]}}